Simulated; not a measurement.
{"formula": "BaMnSi", "space_group": "P4/nmm", "property": "Bader charges", "method": {"name": "r²SCAN+rVV10, with Bader's analysis of the density", "program": "our DFT code", "known_error": "In our tests on over 100 crystals, our DFT code's and VASP's mean charges of an element differed by 0.01 e in the median, and by about 0.3 e at most, in perchlorates, where our DFT code's match a calculation with all the electrons."}, "notes": ["A Bader charge is not an oxidation state: in a salt it's usually smaller, and in an alloy it also counts how the atoms share the space.", "Our own script averages the atoms' charges, and gives any maximum of the density on a bond between two like atoms of a non-metal or metalloid to those atoms.", "Electrons between the atoms, as in an electride, count as an atom's unless the density has a maximum there.", "The remaining notes are on the crystal's structure and ground state.", "r²SCAN+rVV10 can give a metal moments that are too large, or that the real one lacks, and can choose the wrong order.", "r²SCAN's large moments on Mn made several metals' volumes over 5% too large in our tests."], "caution": "The crystal's structure or ground state is in some doubt; see the notes after the results.", "structure": {"origin_choice": 2, "cell": {"a": 4.41, "c": 7.863}, "sites": [["Ba", "2c", 0.25, 0.25, 0.3307], ["Mn", "2a", 0.75, 0.25, 0], ["Si", "2c", 0.25, 0.25, 0.8229]], "relaxed_in": "r²SCAN+rVV10", "starting_structure": "a calculated one from the Alexandria database"}, "values": {"mean_charges_e": {"Ba": 1.1, "Mn": 0.47, "Si": -1.56}, "mean_basin_volumes_Å3": {"Ba": 30.1, "Mn": 15.3, "Si": 31.0}}, "ground_state": {"method": "r²SCAN+rVV10", "program": "our DFT code", "energy_above_hull_meV_per_atom": 0, "magnetic_order": "antiferromagnetic"}, "notes_on_the_results": {"notes": ["The remaining notes are on the crystal's structure and ground state.", "The crystal's relaxation moved far from the starting structure.", "The crystal's strongest bonds, judged by their lengths, formed layers before its relaxation, and now form a three-dimensional network."]}, "run_times": {"this_property": ["Our DFT code, r²SCAN+rVV10 single point with Bader charges (12 atoms, 288 k-points, spin-polarised): 39 s on 16 vCPUs (Intel Xeon)."]}}